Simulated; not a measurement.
{"formula": "Sr3BrCl5", "space_group": "C2/m", "property": "relaxed structure and formation energy", "method": {"name": "r²SCAN+rVV10", "program": "dft"}, "notes": ["A learned potential took the relaxation's first steps, and DFT finished it. No distortion of lower symmetry was looked for, except any that an order of spins or orbitals brings, so the crystal may be unstable against one.", "The hull is built from a list of measured and predicted phases of these elements, in the same method. Most of those were relaxed by a learned potential and then loosely by DFT, which in a few left the potential's cell as it was.", "A label such as Sr1 counts that element's sites, in the structure's order.", "The formation energy is relative to fcc Sr (ferromagnetic in r²SCAN+rVV10, unlike the real metal; the moments lower that metal by about 8 meV per Sr atom), solid Br₂ and Cl₂ molecules.", "Our list of phases has no other structure of this formula, so none was compared.", "The gap of a halide in r²SCAN+rVV10 is typically 25 to 35% too narrow, by our tests."], "structure": {"cell": {"a": 13.197, "b": 9.38, "c": 10.581, "beta": 111.96}, "sites": [["Sr", "2a", 0, 0, 0], ["Sr", "2c", 0, 0, 0.5], ["Sr", "4i", 0.3311, 0, 0.8304], ["Sr", "4i", 0.3467, 0, 0.3222], ["Br", "4i", 0.1133, 0, 0.3044], ["Cl", "4g", 0, 0.3075, 0], ["Cl", "4i", 0.2294, 0, 0.03], ["Cl", "4i", 0.4226, 0, 0.6197], ["Cl", "8j", 0.1601, 0.195, 0.6754]], "relaxed_in": "r²SCAN+rVV10", "before_relaxation": {"source": "a calculated one from the Alexandria database", "space_group": "C2/m", "cell": {"a": 13.368, "b": 9.541, "c": 10.765, "beta": 112.32}, "sites": [["Sr", "2a", 0, 0, 0], ["Sr", "2c", 0, 0, 0.5], ["Sr", "4i", 0.3314, 0, 0.8316], ["Sr", "4i", 0.3449, 0, 0.325], ["Br", "4i", 0.111, 0, 0.3029], ["Cl", "4g", 0, 0.3075, 0], ["Cl", "4i", 0.2305, 0, 0.0325], ["Cl", "4i", 0.4255, 0, 0.6224], ["Cl", "8j", 0.1613, 0.1946, 0.6739]]}}, "values": {"formation_energy_eV_per_atom": -2.766, "energy_above_hull_meV_per_atom": 93, "cohesive_energy_eV_per_atom": 4.31, "band_gap_eV": 5.56, "gap_is_direct": true, "least_direct_gap_eV": 5.56, "density_g_per_cm3": 2.84, "volume_Å3_per_atom": 33.74, "magnetic_order": "none", "dimensions_of_bonding": 3, "is_polar": false, "nearest_neighbours_Å": {"Sr–Cl": 2.86, "Sr–Br": 2.97}, "neighbours": {"Sr1 and Sr2": "4 Cl at 2.88 to 2.92 Å and 2 Br at 2.97 to 3.00 Å [SrCl₄Br₂ octahedron, angles 79 to 101°]", "Sr3": "6 Cl (2 at 2.89, 2 at 2.90 and 2 at 2.91 Å) [SrCl₆ octahedron, angles 77 to 102°]", "Sr4": "5 Cl at 2.86 to 2.93 Å and 1 Br at 3.01 Å [SrCl₅Br octahedron, angles 79 to 109°]", "Br": "3 Sr (1 at 2.97, 1 at 3.00 and 1 at 3.01 Å)", "Cl1, Cl2, Cl3 and Cl4": "3 Sr at 2.86 to 2.93 Å"}, "lowest_mixture_of_other_formulas": [{"formula": "SrCl2", "space_group": "Pnma", "share_of_atoms": 0.667, "formation_energy_eV_per_atom": -2.932, "structure_is_by_analogy": true}, {"formula": "SrBrCl", "space_group": "Pnma", "share_of_atoms": 0.333, "formation_energy_eV_per_atom": -2.713, "structure_is_from": "our own calculations"}], "energy_above_that_mixture_meV_per_atom": 93}, "notes_on_the_results": {"notes": ["Through their 2 Br and 4 Cl, Sr1 and Sr2 each share edges with 2 Sr, and corners with 8 Sr (Sr–Cl/Br–Sr 125 to 136°). Through its 6 Cl, Sr3 shares edges with 2 Sr, and corners with 8 Sr (Sr–Cl–Sr 123 to 139°). Through its 1 Br and 5 Cl, Sr4 shares edges with 2 Sr, and corners with 8 Sr (Sr–Cl/Br–Sr 123 to 139°).", "The SrCl₂ in the mixture lies 9 meV per atom below a measured form, which is in space group Fm-3m (COD 1541509).", "The relaxed crystal is itself among the listed phases, one from Alexandria.", "No moments survive from a start with parallel spins.", "The band gap is direct, at Γ."], "on_the_method": {"known_error": "On compounds with a large volume per atom in our tests, it missed measured formation enthalpies by 0.06 eV per atom and volumes by 1.7% on average. Its competing phases and elements may have used any of our builds. Put on one zero, their energies agreed within 0.13 meV per atom in nine of ten, but about one magnetic run in fifty ended in another state."}}, "run_times": {"relaxation_and_ground_state": ["The learned potential PET-MAD, first guess at the structure, which DFT may not use (18 atoms): 11 s on 4 vCPUs (Intel Xeon).", "r²SCAN+rVV10 single point, 2 runs (18 atoms): 13 s (75 k-points) and 19 s (18 k-points, spin-polarised) on 16 vCPUs (Intel Xeon).", "r²SCAN+rVV10 relaxation (18 atoms, 18 k-points, 4 steps): 6 s on 16 vCPUs (AMD EPYC).", "r²SCAN+rVV10 single point with band energies (18 atoms, 18 k-points, bands at 51 k-points): 23 s on 16 vCPUs (Intel Xeon).", "r²SCAN+rVV10 single point with band energies (18 atoms, 18 k-points, bands at 5 k-points): 21 s on 4 vCPUs (Intel Xeon).", "Together these used 18 vCPU-minutes."]}}